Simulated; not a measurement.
{"formula": "KNiRhF5", "space_group": "Imma", "property": "band gap", "method": {"name": "HSE06, without phonons or spin–orbit coupling", "program": "dft", "known_error": "In our tests HSE06 left no gap in two magnets that are measured to have one of about 1 eV or more."}, "notes": ["The calculation keeps the crystal's symmetry, so it could miss a gap that needs orbitals or charges to order, or atoms to pair.", "Spin–orbit coupling, which is left out, can open a gap in a partly filled 4d or 5d shell.", "An atomic sphere holds only a third to three quarters of a 4d or 5d ion's spin.", "The remaining notes are on the crystal's structure and ground state.", "r²SCAN+U can choose the wrong magnetic order, or give one to a crystal that really has none."], "caution": "The crystal's structure or ground state is in some doubt; see the notes after the results.", "values": {"band_gap_eV": 0.0, "sizes_of_the_largest_moments_within_atomic_spheres_μB": {"Ni": 1.75, "Rh": 0.29}}, "structure": {"cell": {"a": 5.504, "b": 7.465, "c": 10.825}, "sites": [["K", "4e", 0, 0.25, 0.5865], ["Ni", "4a", 0, 0, 0], ["Rh", "4c", 0.25, 0.25, 0.25], ["F", "4e", 0, 0.25, 0.9343], ["F", "16j", 0.2416, 0.0616, 0.3794]], "relaxed_in": "r²SCAN+U (U = 2.4 eV on Ni)", "starting_structure": "a calculated one, made by putting other elements into a structure from the Materials Project or the Crystallography Open Database and relaxing it with the learned potential PET-OMat"}, "ground_state": {"method": "r²SCAN+U", "program": "dft", "energy_above_hull_meV_per_atom": 54, "band_gap_eV": 0.0, "magnetic_order": "ferrimagnetic", "kind_of_order_is_decided_in_this_method": false}, "notes_on_the_results": {"notes": ["Neither spin has a gap at the Fermi level in HSE06.", "The remaining notes are on the crystal's structure and ground state.", "The magnetic order is undecided, since the lowest states are too close to rank with confidence.", "The crystal comes out as a metal with its U, which suits insulators: a U favours moments, and an order of charges or orbitals that would open a gap can be missed."]}, "run_times": {"this_property": ["HSE06 single point with band energies, 2 runs (16 atoms, 75 k-points, bands at 10 k-points, spin-polarised): 2.5 to 4.3 min each on 16 vCPUs (Intel Xeon).", "PBEsol+U single point, 2 runs (16 atoms, 16 k-points, spin-polarised): 9 to 10 s each on 4 vCPUs (Intel Xeon).", "PBEsol+U search for the lowest filling of the orbitals (16 atoms, 16 k-points, spin-polarised, light settings): 47 s on 4 vCPUs (Intel Xeon).", "Together these used 1.9 vCPU-hours."]}}